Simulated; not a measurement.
{"formula": "KCrF3", "space_group": "C2/m", "property": "magnetocrystalline anisotropy and orbital moments", "method": {"name": "r²SCAN with spin–orbit coupling, in the projected form, by second variation, without the spins' canting", "program": "dft", "known_error": "Our tests hardly cover such a crystal, and so don't give its error. r²SCAN has no unique form for spins that can tilt. On 60 random magnets with small cells, in the DFT code but with older PAW data and coarser k-meshes, the spin–orbit part in its multicollinear form, which we trust less, differed from the projected form's by a median of 21%, and had the other sign for 6."}, "notes": ["These values belong to the calculated collinear order, which may well not be the real one, and another order would have others.", "The anisotropy is for 0 K, and includes the dipolar energy. We haven't tested the orbital moments against measurements.", "The remaining notes are on the crystal's structure and ground state.", "In our tests on five chlorides and bromides, the gap in r²SCAN with a U was up to 1.5 eV too narrow. We have tested no fluoride, whose gap may be several eV too narrow.", "r²SCAN+U can choose the wrong magnetic order, or give one to a crystal that really has none."], "caution": "Some of these results are doubtful; see the notes after them.", "structure": {"cell": {"a": 7.893, "b": 8.657, "c": 5.813, "beta": 132.88}, "sites": [["K", "4g", 0, 0.2477, 0], ["Cr", "2c", 0, 0, 0.5], ["Cr", "2d", 0, 0.5, 0.5], ["F", "4h", 0, 0.2278, 0.5], ["F", "4i", 0.2071, 0, 0.4138], ["F", "4i", 0.3127, 0, 0.0447]], "relaxed_in": "r²SCAN+U (U = 1 eV on Cr)", "starting_structure": "a measured one from the Crystallography Open Database"}, "values": {"anisotropy_constant_MJ_per_m3": 0.014, "anisotropy_energy_meV_per_magnetic_atom": 0.0063, "hard_axis": "[1 0 −0.36]", "direction_is_clear_of_the_known_error": false, "orbital_moments_μB": {"spins along [0.59 0 1]": {"Cr1": -0.032, "Cr2": -0.009}, "spins along b": {"Cr1": -0.008, "Cr2": -0.032}}}, "ground_state": {"method": "r²SCAN+U", "program": "dft", "energy_above_hull_meV_per_atom": 43, "magnetic_order": "antiferromagnetic"}, "notes_on_the_results": {"notes": ["In the calculated order, spins are opposed in all of the Cr1–Cr2 pairs at 3.95 Å and in none at 4.26 Å. An element's sites are numbered as they come in the structure. The real crystal's pattern can be another.", "These values may be far off, even in sign, since it is an insulator whose Cr has 4 of one spin's d orbitals, and none of the other's, over 80% full.", "Spin–orbit coupling is added to the collinear state by second variation. In r²SCAN the spin moments within atomic spheres are Cr1 ±3.10, Cr2 ±3.08, F1 ±0.03, F3 ±0.04 μB. This calculation leaves out the U, so its moments and gap differ from the ground state's. Without spin–orbit coupling, and on a rough k-mesh, the gap is about 1.6 eV.", "The easiest direction comes out as [0.59 0 1]. Spins along b cost 0.0063 meV per magnetic atom more, and along [1 0 −0.36], the hardest, 0.2308. The barrier between the first two is K = 0.014 MJ/m³. K is less than semilocal functionals usually miss by in an insulator, so which direction is easier isn't settled.", "In meV per magnetic atom, the energy along b less that along [0.59 0 1] is made of +0.0072 from spin–orbit coupling in second variation and −0.0009 from the dipolar fields between the atoms (without a sample's shape). Half the change in each element's spin–orbit energy is K −0.0001, Cr +0.0078, F −0.0005. That splits what two elements cause together equally between them, and would add up to the first part if second order were exact.", "Orbital moments are means over a site's atoms, projected on orthogonalised (Löwdin) atomic orbitals, in second variation, and positive where parallel to the atom's spin.", "The dipolar part is summed over the spin density of the run without spin–orbit coupling. It leaves out each atom's field on itself, taking an atom to be all the points that lie nearest to it. With touching spheres as the atoms, it would be −0.0018 meV per magnetic atom, in place of −0.0009.", "In its projected form, r²SCAN sees the spin density only along the direction that is being tested, so a tilt of the spins away from that direction has no exchange field. Symmetry lets the spins cant when they lie along some of these directions. The projected form leaves out the energy of that canting, which can exceed the whole anisotropy, and reverse its sign. Second variation in the multicollinear form, which includes canting but can also give an ion a false anisotropy, above all one of spin ½, would make the whole energy along b less that along [0.59 0 1] +0.0085 meV per magnetic atom, in place of +0.0063.", "The finest k-mesh has 256 points, with a smearing of 0.05 eV. The directions are compared by their free energies at that smearing. The PAW data and the cutoff, of 627 eV, are the defaults of the DFT code.", "The remaining notes are on the crystal's structure and ground state.", "The lowest calculated mixture of competing phases rests on the fitted energy of Cr, with which that metal's compounds are usually off by 0.1 eV for each of its atoms, and seldom by over 0.3. Alloys and other metal-rich compounds of Cr are left out in r²SCAN+U, and one of them might lower the mixture."]}, "run_times": {"this_property": ["r²SCAN single point (20 atoms, 32 k-points, spin-polarised): 34 s on 4 vCPUs (Intel Xeon).", "NumPy and SciPy, dipolar sum over the spin density: 15 s on 4 vCPUs (Intel Xeon).", "r²SCAN single point with force-theorem magnetic anisotropy, continued from the converged state, 3 runs (20 atoms, 32 k-points, spin-polarised): from 98 s to 5.8 min (256-point k-mesh for the non-self-consistent bands) on 4 vCPUs (Intel Xeon), summing to 12 min.", "Together these used 53 vCPU-minutes."]}}